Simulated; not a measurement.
{"formula": "Sr2Zn2O2SeS", "space_group": "P3m1", "property": "lattice thermal conductivity", "of": {"temperature_K": 300}, "method": {"name": "the phonons' Boltzmann equation with three-phonon, four-phonon and isotope scattering, and wave-like tunnelling between branches, on forces from r²SCAN", "program": "The DFT code, phono3py 4.13 and FourPhonon 1.3, with our own scripts for the force constants", "known_error": "In our test of r²SCAN near 300 K on 44 crystals that are bonded in three dimensions, it lay typically 13% above single crystals' measured values and 50% above polycrystals', and one in ten was off by a factor of 2."}, "notes": ["Se and S are ordered here on sites with like surroundings, over which a real sample may mix them at random. The conductivity is the ordered model's. Scattering by disorder is left out, so the disordered alloy's may be several times lower, above all where it mixes unlike masses.", "The conductivity is a mean over directions, for the perfect lattice as it is at 0 K, whether or not that survives to this temperature.", "The force constants were fitted to the forces in 170 randomly displaced supercells, with Born charges found by perturbation theory with r²SCAN.", "The strongest bonds set the cubic forces' share, which says little of a loosely held atom.", "The carriers' medians are weighted by the heat that each mode carries, and that of the free path needn't be the product of the other two. These medians follow whichever modes still carry the heat, so more scattering can raise them.", "Branches are counted from the lowest at each wavevector.", "The phonons' mesh has 1,445 wavevectors, and a listed mode's share of the heat is that of all its equivalent wavevectors together. The modes nearest Γ also stand for the longer waves that the mesh misses, so their shares, and those of the lowest frequencies, depend on the mesh.", "Tunnelling between branches is in the conductivity, and is left out of the shares of the heat and of the medians.", "An element's sites are numbered in the order in which the structure lists them.", "Wavevectors q are in the reciprocal axes of the conventional cell.", "The remaining notes are on the crystal's structure and ground state.", "The gap in r²SCAN is typically 20 to 30% too narrow, by our tests."], "values": {"conductivity_W_per_m_K": 4.5, "conductivity_by_axis_W_per_m_K": {"a": 5.2, "b": 5.2, "c": 3.1}, "isotopically_pure_conductivity_W_per_m_K": 4.6, "conductivity_in_100_nm_grains_W_per_m_K": 3.2, "conductivity_by_axis_within_one_100_nm_grain_W_per_m_K": {"a": 3.8, "b": 3.8, "c": 1.9}, "frequency_below_which_heat_is_carried_in_100_nm_grains_cm-1": {"50%": 75, "90%": 167}, "percent_of_heat_by_the_lowest_three_branches_in_100_nm_grains": 46, "lattice_thermal_diffusivity_mm2_per_s": 2.4, "isochoric_heat_capacity_MJ_per_m3_K": 1.86, "heat_carriers": {"median_free_path_nm": 22, "median_speed_km_per_s": 2.3, "median_lifetime_ps": 8.9, "percent_of_heat_capacity_that_carries_half_the_heat": 2.0}, "frequency_below_which_heat_is_carried_cm-1": {"50%": 56, "90%": 145}, "percent_of_heat_by_frequency_cm-1": {"0 to 25": 13, "25 to 50": 30, "50 to 75": 18, "75 to 100": 14, "100 to 125": 10, "125 to 150": 5, "150 to 175": 3, "175 to 200": 1, "200 to 225": 0, "225 to 250": 1, "over 250": 5}, "percent_of_heat_by_branch": {"1": 21, "2": 17, "3": 21, "4": 5, "5": 7, "6": 5, "7 to 24": 25}, "modes_that_carry_the_most_heat": [{"branch": 3, "at": "q = (1/17, 0, 0)", "equivalent_wavevectors": 6, "frequency_cm-1": 28, "speed_km_per_s": 4.9, "lifetime_ps": 56, "percent_of_heat": 5.7}, {"branch": 1, "at": "q = (1/17, 0, 0)", "equivalent_wavevectors": 6, "frequency_cm-1": 14, "speed_km_per_s": 2.5, "lifetime_ps": 130, "percent_of_heat": 3.4}, {"branch": 1, "at": "q = (1/17, 0, 1/5)", "equivalent_wavevectors": 6, "frequency_cm-1": 20, "speed_km_per_s": 2.6, "lifetime_ps": 110, "percent_of_heat": 2.8}, {"branch": 1, "at": "q = (0, 1/17, 1/5)", "equivalent_wavevectors": 6, "frequency_cm-1": 20, "speed_km_per_s": 2.5, "lifetime_ps": 91, "percent_of_heat": 2.2}, {"branch": 3, "at": "q = (0, 0, 1/5)", "equivalent_wavevectors": 2, "frequency_cm-1": 25, "speed_km_per_s": 4.4, "lifetime_ps": 62, "percent_of_heat": 1.9}, {"branch": 3, "at": "q = (0, 1/17, 1/5)", "equivalent_wavevectors": 6, "frequency_cm-1": 38, "speed_km_per_s": 4.6, "lifetime_ps": 19, "percent_of_heat": 1.6}, {"branch": 2, "at": "q = (1/17, 0, 0)", "equivalent_wavevectors": 6, "frequency_cm-1": 16, "speed_km_per_s": 2.7, "lifetime_ps": 48, "percent_of_heat": 1.5}, {"branch": 3, "at": "q = (1/17, 0, 1/5)", "equivalent_wavevectors": 6, "frequency_cm-1": 38, "speed_km_per_s": 4.7, "lifetime_ps": 18, "percent_of_heat": 1.5}], "heat_capacity_weighted_anharmonic_linewidth_percent_of_frequency": 1.8, "cubic_forces_at_classical_thermal_displacements_percent_of_harmonic": 22, "four_phonon_percent_of_heat_carrying_phonons_scattering": 10, "tunnelling_percent_of_conductivity": 2}, "structure": {"cell": {"a": 3.968, "c": 11.684}, "sites": [["Sr", "1a", 0, 0, 0], ["Sr", "1b", "1/3", "2/3", 0.4887], ["Zn", "1c", "2/3", "1/3", 0.2643], ["Zn", "1c", "2/3", "1/3", 0.7754], ["O", "1c", "2/3", "1/3", 0.4257], ["O", "1c", "2/3", "1/3", 0.9369], ["Se", "1a", 0, 0, 0.6931], ["S", "1b", "1/3", "2/3", 0.1945]], "relaxed_in": "r²SCAN", "starting_structure": "a calculated one from the Open Quantum Materials Database"}, "ground_state": {"method": "r²SCAN", "program": "dft", "energy_above_hull_meV_per_atom": 3, "magnetic_order": "none"}, "notes_on_the_results": {"notes": ["The conductivity would be 12% higher without four-phonon scattering, and 3% lower in the relaxation-time approximation.", "Our own correction for the longest sound waves, which phono3py's mesh samples poorly, gives 10% of the conductivity.", "The grains' walls are taken to scatter every phonon. The conductivity in grains includes 0.10 W/(m K) of tunnelling, which was calculated again with the walls' scattering added to the modes' widths. The values by axis within one grain include tunnelling.", "By the fitted force constants, the lowest optical mode at Γ is 59 cm⁻¹, moving the atoms mostly perpendicular to c, with 39% of its kinetic energy on Zn (21% on Zn1 and 17% on Zn2), 34% on Sr (23% on Sr2 and 11% on Sr1) and 15% on Se; and the lowest mode of the waves that double the cell, at A, is 35 cm⁻¹, moving the atoms mostly perpendicular to c, with 33% of its kinetic energy on Sr (27% on Sr1), 32% on Se and 29% on Zn (29% on Zn2). Under 40 cm⁻¹ the fit can be off by tens of cm⁻¹, and can hide a weak instability. A mode can be low because its atoms are heavy, so these shares needn't show which atom is held most loosely.", "A separate calculation of its harmonic spectrum, by frozen waves, found no imaginary mode at its own wavevectors."]}, "run_times": {"this_property": ["Drawing of randomly displaced supercells: 1 s on 4 vCPUs (Intel Xeon).", "r²SCAN single point, 172 runs: from 6 s (24 atoms, 4 k-points) to 21 s (40 atoms, 4 k-points) on 4 vCPUs (AMD EPYC), summing to 36 min.", "r²SCAN single point, 2 runs (40 atoms, 10 k-points): 9 to 11 s each on 16 vCPUs (AMD EPYC).", "r²SCAN DFPT permittivity and Born charges with their ground state (8 atoms, 144 k-points, further k-points of its own for the field's response): 23 s on 16 vCPUs (AMD EPYC).", "phono3py and FourPhonon, phonon Boltzmann transport with three-phonon scattering and randomly sampled four-phonon processes, after a fit of force constants to given forces (8 atoms, 1,445 three-phonon q-points): 5.2 min on 16 vCPUs (AMD EPYC).", "Together these used 4.0 vCPU-hours."]}}